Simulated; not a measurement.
{"formula": "GaAl(BO3)2", "space_group": "R-3", "property": "band gap under pressure", "method": {"name": "r²SCAN, from cells of slightly less and more volume with the shape and atoms relaxed, at 0 K", "program": "dft", "known_error": "In our tests of r²SCAN on nine mostly stiff crystals without moments, the gap's dE/d ln V was on average 1.0 eV from the measured one and its dE/dP 7 meV per GPa, though a soft crystal's error per GPa can be many times that."}, "notes": ["The remaining notes are on the crystal's structure and ground state.", "The gap in r²SCAN is typically 20 to 30% too narrow, by our tests."], "values": {"gap_slope_with_pressure_meV_per_GPa": 58.7, "gap_slope_with_log_volume_eV": -12.6, "least_direct_gap_slope_with_log_volume_eV": -13.0, "hydrostatic_bulk_modulus_GPa": 215}, "structure": {"cell": {"a": 4.519, "c": 13.97}, "sites": [["Ga", "3a", 0, 0, 0], ["Al", "3b", 0, 0, 0.5], ["B", "6c", 0, 0, 0.2482], ["O", "18f", 0.0094, 0.3092, 0.2482]], "relaxed_in": "r²SCAN", "starting_structure": "a calculated one from the Alexandria database"}, "ground_state": {"method": "r²SCAN", "program": "dft", "energy_above_hull_meV_per_atom": 0, "band_gap_eV": 5.86, "magnetic_order": "none"}, "notes_on_the_results": {"notes": ["With 2% less and more volume (steps of 0.02 in ln V), and the shape and atoms relaxed, the pressure changes by +4.48 and −4.10 GPa, which is a bulk modulus of 215 GPa. Each 1% of volume changes a by 0.25% and c by 0.50%.", "The r²SCAN gap changes by +245 meV when squeezed and by −258 meV when stretched, so dE/d ln V is −12.58 eV and dE/dP is 58.7 meV per GPa.", "The least direct gap changes by +263 meV when squeezed and by −258 meV when stretched, so its dE/d ln V is −13.01 eV and its dE/dP is 60.7 meV per GPa."]}, "run_times": {"this_property": ["r²SCAN relaxation in a fixed cell, 5 runs (10 atoms, 448 k-points): from 5 s (1 step) to 9 s (3 steps) on 16 vCPUs (AMD EPYC), summing to 37 s.", "r²SCAN single point with band energies, 3 runs (10 atoms, 100 k-points): from 6 s (bands at 63 k-points) to 8 s (bands at 64 k-points) on 4 vCPUs (AMD EPYC), summing to 21 s.", "Together these used 11 vCPU-minutes."]}}